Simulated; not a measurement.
{"formula": "C20H18N4O4", "space_group": "P-1", "property": "spin–orbit splittings at the band edges", "method": {"name": "r²SCAN with spin–orbit coupling", "program": "dft", "known_error": "In our tests on 11 semiconductors with no atom heavier than tellurium, r²SCAN's split-off energies were typically 5% under the measured ones (in Carrier and Wei, arXiv:cond-mat/0403409), while its gaps are usually too narrow, and its spin splittings have had only one test against measurement (Sakano et al., arXiv:1205.3005)."}, "notes": ["The bands, and so the gap, were made self-consistent with spin–orbit coupling, with no atom moved.", "The crystal has an inversion, which with time reversal keeps every level twofold, so no band's spins are split.", "Coordinates of k are in the reciprocal axes of the conventional cell.", "The remaining notes are on the crystal's structure and ground state.", "In a crystal of molecules, the gap in r²SCAN+rVV10 was typically 35 to 45% narrower than by G₀W₀ in our tests."], "structure": {"cell": {"a": 6.561, "b": 8.47, "c": 8.544, "alpha": 67.27, "beta": 69.98, "gamma": 86.25}, "sites": [["C", "2i", -0.0013, 0.1025, 0.237], ["C", "2i", 0.0766, 0.529, 0.5289], ["C", "2i", 0.2261, 0.9014, 0.1544], ["C", "2i", 0.2374, 0.5657, 0.694], ["C", "2i", 0.2989, 0.5676, 0.8345], ["C", "2i", 0.3222, 0.7306, 0.2164], ["C", "2i", 0.3615, 0.6669, 0.5131], ["C", "2i", 0.3941, 0.2315, 0.3929], ["C", "2i", 0.4843, 0.6694, 0.7879], ["C", "2i", 0.4534, 0.2296, 0.5347], ["H", "2i", 0.103, 0.8872, 0.6374], ["H", "2i", 0.0973, 0.8989, 0.844], ["H", "2i", 0.1246, 0.2083, 0.1596], ["H", "2i", 0.202, 0.4953, 0.9747], ["H", "2i", 0.2739, 0.6519, 0.1584], ["H", "2i", 0.2504, 0.1542, 0.4225], ["H", "2i", 0.3609, 0.1514, 0.6741], ["H", "2i", 0.4989, 0.7558, 0.1606], ["H", "2i", 0.4637, 0.3258, 0.1066], ["O", "2i", 0.0976, 0.9417, 0.2901], ["O", "2i", 0.2654, 0.9905, 0.996], ["N", "2i", 0.0619, 0.4813, 0.6996], ["N", "2i", 0.2569, 0.6403, 0.4097]], "relaxed_in": "r²SCAN+rVV10", "starting_structure": "a measured one from the Crystallography Open Database"}, "values": {"r²SCAN_gap_without_the_coupling_eV": 2.78, "r²SCAN_gap_with_the_coupling_eV": 2.77, "valence_top_at": "near k = (0.31, −0.04, 0.42)", "conduction_bottom_at": "Γ", "valence_spin_splitting_meV": 0, "valence_spin_splitting_coefficient_α_eV_Å": 0, "conduction_spin_splitting_meV": 0, "conduction_spin_splitting_coefficient_α_eV_Å": 0}, "ground_state": {"method": "r²SCAN+rVV10", "program": "dft", "energy_above_hull_meV_per_atom": 208, "magnetic_order": "none"}, "notes_on_the_results": {"notes": ["Without the coupling, neither edge is a threefold level that lies clear of the other bands, so no split-off energy is given.", "The remaining notes are on the crystal's structure and ground state.", "Its volume ends 6% smaller than in the measured structure from which it began. The calculation leaves out thermal and zero-point expansion."]}, "run_times": {"this_property": ["r²SCAN single point, 2 runs (46 atoms): 7 s (36 k-points) and 16 s (120 k-points) on 16 vCPUs (AMD EPYC).", "r²SCAN single point with band energies, 2 runs (46 atoms, 36 k-points): 11 s (bands at 37 k-points) and 17 s (bands at 117 k-points) on 16 vCPUs (AMD EPYC).", "r²SCAN+SOC single point with band energies (46 atoms, 36 k-points, with a search for the band edges over many further k-points): 20 s on 16 vCPUs (AMD EPYC).", "Together these used 19 vCPU-minutes."]}}